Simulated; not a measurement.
{"formula": "C9H5CrFO3", "space_group": "P2_1/c", "property": "electric field gradients and quadrupole couplings", "method": {"name": "r²SCAN+rVV10", "program": "dft", "known_error": "In our tests on 74 crystals, 83 quadrupole couplings of various elements lay typically 10% from the measured ones, and within 25% four times in five, though small ones can be far off."}, "notes": ["The gradients are for atoms at rest. Vzz is the tensor's principal value of largest size. A coupling is the size of eQVzz/h, for the isotope's tabulated quadrupole moment Q (Stone, IAEA, INDC(NDS)-0833, 2021). A site's number counts its element's sites in the structure's order.", "Our tests had no ²H. Where water or a CH₃, NH₃ or NH₄ group turns, a measured coupling is an average, and can be far smaller.", "The remaining notes are on the crystal's structure and ground state.", "In a crystal of molecules, the gap in r²SCAN+rVV10 was typically 35 to 45% narrower than by G₀W₀ in our tests."], "values": {"sites": {"Cr": {"Vzz_1e21_V_per_m2": 3.81, "asymmetry": 0.18, "isotope": "53Cr", "quadrupole_coupling_size_MHz": 13.8, "highest_NQR_line_MHz": 6.95}, "H1": {"Vzz_1e21_V_per_m2": 2.88, "asymmetry": 0.06, "isotope": "2H", "quadrupole_coupling_size_MHz": 0.199, "highest_NQR_line_MHz": 0.152}, "H2": {"Vzz_1e21_V_per_m2": 2.84, "asymmetry": 0.05, "isotope": "2H", "quadrupole_coupling_size_MHz": 0.196, "highest_NQR_line_MHz": 0.149}, "H3": {"Vzz_1e21_V_per_m2": 2.85, "asymmetry": 0.06, "isotope": "2H", "quadrupole_coupling_size_MHz": 0.197, "highest_NQR_line_MHz": 0.151}, "H4": {"Vzz_1e21_V_per_m2": 2.89, "asymmetry": 0.05, "isotope": "2H", "quadrupole_coupling_size_MHz": 0.2, "highest_NQR_line_MHz": 0.152}, "H5": {"Vzz_1e21_V_per_m2": 2.88, "asymmetry": 0.04, "isotope": "2H", "quadrupole_coupling_size_MHz": 0.199, "highest_NQR_line_MHz": 0.152}, "C1": {"Vzz_1e21_V_per_m2": -6.3, "asymmetry": 0.05}, "C2": {"Vzz_1e21_V_per_m2": -6.26, "asymmetry": 0.08}, "C3": {"Vzz_1e21_V_per_m2": 2.48, "asymmetry": 0.36}, "C4": {"Vzz_1e21_V_per_m2": -4.18, "asymmetry": 0.69}, "C5": {"Vzz_1e21_V_per_m2": 3.16, "asymmetry": 0.19}, "C6": {"Vzz_1e21_V_per_m2": -6.21, "asymmetry": 0.07}, "C7": {"Vzz_1e21_V_per_m2": 2.42, "asymmetry": 0.31}, "C8": {"Vzz_1e21_V_per_m2": 3.02, "asymmetry": 0.27}, "C9": {"Vzz_1e21_V_per_m2": 3.23, "asymmetry": 0.3}, "O1": {"Vzz_1e21_V_per_m2": -0.63, "asymmetry": 0.45, "Vzz_axis": "at 87° to its shortest bond (to C)", "isotope": "17O", "quadrupole_coupling_size_MHz": 0.393, "highest_NQR_line_MHz": 0.114}, "O2": {"Vzz_1e21_V_per_m2": -0.91, "asymmetry": 0.32, "Vzz_axis": "at 89° to its shortest bond (to C)", "isotope": "17O", "quadrupole_coupling_size_MHz": 0.563, "highest_NQR_line_MHz": 0.166}, "O3": {"Vzz_1e21_V_per_m2": -0.89, "asymmetry": 0.25, "Vzz_axis": "at 86° to its shortest bond (to C)", "isotope": "17O", "quadrupole_coupling_size_MHz": 0.548, "highest_NQR_line_MHz": 0.162}, "F": {"Vzz_1e21_V_per_m2": 28.1, "asymmetry": 0.17}}}, "structure": {"cell": {"a": 6.309, "b": 10.892, "c": 12.384, "beta": 102.13}, "sites": [["Cr", "4e", 0.0104, 0.2452, 0.3948], ["H", "4e", 0.1266, 0.6631, 0.8985], ["H", "4e", 0.2321, 0.5205, 0.0598], ["H", "4e", 0.2663, 0.5254, 0.6159], ["H", "4e", 0.3558, 0.6064, 0.2491], ["H", "4e", 0.3721, 0.6679, 0.7774], ["C", "4e", 0.1275, 0.1616, 0.8004], ["C", "4e", 0.1568, 0.1157, 0.3539], ["C", "4e", 0.1856, 0.6978, 0.981], ["C", "4e", 0.1995, 0.6745, 0.4995], ["C", "4e", 0.2447, 0.6189, 0.0718], ["C", "4e", 0.2401, 0.2154, 0.004], ["C", "4e", 0.264, 0.6239, 0.6045], ["C", "4e", 0.3154, 0.6675, 0.1792], ["C", "4e", 0.3225, 0.7053, 0.6952], ["O", "4e", 0.2051, 0.1034, 0.7404], ["O", "4e", 0.2508, 0.0339, 0.3261], ["O", "4e", 0.3817, 0.1874, 0.0759], ["F", "4e", 0.1431, 0.5998, 0.4124]], "relaxed_in": "r²SCAN+rVV10", "starting_structure": "a measured one from the Crystallography Open Database"}, "ground_state": {"method": "r²SCAN+rVV10", "program": "dft", "energy_above_hull_meV_per_atom": 417, "magnetic_order": "none"}, "notes_on_the_results": {"notes": ["By Löwdin's projections, O1's p orbital along the axis of Vzz holds 1.53 electrons, and the two across it 1.54 each on average; O2's p orbital along the axis of Vzz holds 1.54 electrons, and the two across it 1.54 each on average; O3's p orbital along the axis of Vzz holds 1.54 electrons, and the two across it 1.54 each on average. These counts move charge from anions to cations, so they compare only between sites with like neighbours, and to about 0.03 electron. In our tests an imbalance of under 0.2 electron followed the gradient poorly.", "The remaining notes are on the crystal's structure and ground state.", "Its volume ends 5% smaller than in the measured structure from which it began. The calculation leaves out thermal and zero-point expansion."]}, "run_times": {"this_property": ["r²SCAN+rVV10 single point with electric field gradients (76 atoms, 54 k-points): 93 s on 16 vCPUs (Intel Xeon).", "r²SCAN+rVV10 single point (76 atoms, 54 k-points): 76 s on 16 vCPUs (Intel Xeon).", "Together these used 45 vCPU-minutes."]}}